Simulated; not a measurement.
{"formula": "AgCuHgSiS4", "space_group": "I-4", "property": "self-trapping of a carrier as a small polaron", "of": {"carrier": "hole"}, "method": {"name": "r²SCAN supercell at one k-point, searched from several distortions in PBEsol, with the carrier's self-interaction avoided by taking its energy from an orbital of the distorted, neutral cell and its forces from a run with a twentieth of it", "program": "VASP 6.6.1, with our DFT code for the permittivities", "known_error": "In 34 cases in oxides and halides, of which only three were free holes, it agreed with measurement on whether a carrier traps itself."}, "notes": ["A starting distortion around a single atom was calculated for Cu and S, and for no other element.", "Only a few of the crystal's bonds and sites were distorted, so a trap elsewhere isn't ruled out.", "The values leave out spin–orbit coupling.", "The remaining notes are on the crystal's structure and ground state.", "r²SCAN puts Cu's and Ag's filled d levels too high, so such a compound's gap is typically 0.6 to 1.1 eV too narrow, and can close."], "structure": {"cell": {"a": 5.574, "c": 10.657}, "sites": [["Ag", "2a", 0, 0, 0], ["Cu", "2b", 0, 0, 0.5], ["Hg", "2c", 0, 0.5, 0.25], ["Si", "2d", 0, 0.5, 0.75], ["S", "8g", 0.197, 0.2662, 0.6277]], "relaxed_in": "r²SCAN", "starting_structure": "a calculated one from the Open Quantum Materials Database"}, "values": {"trapping_energy_eV": 0.0}, "ground_state": {"method": "r²SCAN", "program": "our DFT code", "energy_above_hull_meV_per_atom": 7, "magnetic_order": "none"}, "notes_on_the_results": {"notes": ["The supercell has 48 atoms, and its images lie 10.3 Å apart. In that cell, at one mean-value k-point, away from Γ, VASP relaxed four starting distortions with PBEsol, in which none bound the hole, and then the likeliest of them with r²SCAN. In r²SCAN, at that k-point, the undistorted cell's highest filled orbital is 49% on Cu, 36% on S and 14% on Ag, counting only what lies within spheres about the atoms.", "No self-trapped hole was found. From the likeliest starting structure it spread too far to count as localised in both functionals, even when the forces that it exerts on the atoms were artificially increased. So the trapping energy is given as 0. A large polaron, wider than the cell, isn't ruled out."]}, "run_times": {"this_property": ["Our DFT code, r²SCAN single point (8 atoms, 4×4×4 k-mesh): 6 s on 4 vCPUs (AMD EPYC).", "Our DFT code, r²SCAN DFPT Γ-point phonons, permittivity and Born charges with their ground state (8 atoms, 245 k-points, 980-point k-mesh for the density and further k-points of its own for the field's response): 62 s on 16 vCPUs (AMD EPYC)."]}}